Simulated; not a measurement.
{"formula": "Ba3Pd3Ge", "space_group": "Cmcm", "property": "optical response and colour of a metal", "method": {"name": "r²SCAN", "program": "dft", "known_error": "In our tests on 21 metals, its reflectance near 633 nm missed the measured one by 4 percentage points in the median, but by 19 to 28 in copper, TiN and AuAl₂, and in an earlier test by 38 in VN."}, "notes": ["The spectrum is that of independent particles, without local fields or spin–orbit coupling. The free electrons' damping isn't calculated, but taken as 0.1 eV. The transitions between bands are smeared by 0.1 eV, and their lifetimes, which would smooth peaks and dips, are left out.", "A reflectance is a flat surface's at normal incidence, and the colour is that of its mirror reflection in daylight. They and ε are means over polarisations. The film is free-standing and has that mean ε, and the sunlight is AM1.5G. The sphere is far smaller than the wavelength, and a value for a range is a mean over photon energy.", "The lowest plasmon is taken as the first energy at which ε₁ rises through zero with an ε₂ under 2, or under 5 if that zero is sharp. The strongest peak of energy loss can lie far higher. Over 8 eV ε₁ often grazes zero, so the plasmon can be many eV wide, and another zero could have counted. Its energy hasn't been tested against measurement."], "values": {"unscreened_plasma_energy_of_free_electrons_eV": 2.23, "least_unscreened_plasma_energy_over_polarisations_eV": 1.5, "polarisation_of_plasmon_and_onset": "along a", "lowest_plasmon_eV": 9.4, "interband_onset_eV": null, "reflectance_percent": {"450 nm": 42, "550 nm": 43, "633 nm": 45, "650 nm": 47}, "permittivity_at_633_nm": {"ε1": -0.04, "ε2": 11}, "interband_ε2": {"0.5 eV": 74, "0.75 eV": 41, "1 eV": 26, "1.25 eV": 19, "1.5 eV": 16, "2 eV": 11, "3 eV": 8.5, "5 eV": 4.6}, "plasmonic_quality_−ε1/ε2_at_633_nm": 0.0, "colour_CIELAB": {"L*": 72, "a*": 0, "b*": 2, "C*": 2}, "sunlight_absorbed_by_an_opaque_piece_percent": 48, "daylight_through_a_10_nm_film_percent": 38, "width_of_hyperbolic_range_eV": 0.0, "absorption_of_a_small_sphere_in_water_um2_per_um3": {"400 to 700 nm": 23, "700 to 1350 nm": 7.2}, "mean_interband_ε2_from_800_to_2500_nm": 32}, "structure": {"cell": {"a": 4.422, "b": 11.634, "c": 14.997}, "sites": [["Ba", "4c", 0, 0.0085, 0.25], ["Ba", "8f", 0, 0.2731, 0.6028], ["Pd", "4c", 0, 0.3174, 0.25], ["Pd", "8f", 0, 0.4409, 0.0816], ["Ge", "4a", 0, 0, 0]], "relaxed_in": "r²SCAN", "starting_structure": "a guess, made by putting other elements into a known structure and scaling its cell"}, "ground_state": {"method": "r²SCAN", "program": "dft", "energy_above_hull_meV_per_atom": 89, "magnetic_order": "none"}, "notes_on_the_results": {"notes": ["The free electrons' plasma energy is 2.23 eV (3.0 along a, 1.5 along b and 1.8 along c). The plasmon is given for light polarised along a, where the crystal conducts best. That polarisation's ε₁ first rises through zero at 0.28 eV, but with an ε₂ of 141 that is too damped to count as a plasmon. The lowest zero that is sharp, or has little loss, is the plasmon at 9.40 eV.", "For light polarised along a, the ε₂ of the transitions between bands is already over 1 at 0.3 eV, the lowest energy that is looked at, so no onset is given. A clear window, in which it stays under 1 just above the plasmon, is looked for only where the plasmon lies under 5 eV.", "At 633 nm, by axis, ε is −2.0 + 9.7i along a, 3.1 + 13i along b and −1.2 + 11i along c. Depending on the polarisation, it reflects 47% along a, 42% along b and 47% along c, a contrast of 5 points.", "The absorption of a small sphere of it in water has no strong, clear peak between 0.5 and 5 eV, but rises to 97 μm² per μm³ by 5 eV. The sphere's plasmon needs ε₁ near −3.5 and a small ε₂.", "From 0.45 eV to 3.73 eV, ε₁ is negative for one polarisation and positive for another, and that is the widest of several such stretches. But to count as hyperbolic it has to be larger in size than ε₂ in both, and no such range is 0.05 eV wide. Within that stretch it comes nearest at 1.16 eV, where ε is −22 + 19i along a, 8.4 + 17i along b and −3.2 + 28i along c."]}, "run_times": {"this_property": ["r²SCAN single point with independent-particle optics (14 atoms, 160 k-points, 40-point k-mesh for the optics, 265 bands, k·p interpolation between the k-points): 6.2 min on 4 vCPUs (Intel Xeon)."]}}